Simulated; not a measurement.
{"formula": "Ag2Al2GeS6", "space_group": "C2/m", "property": "Bader charges", "method": {"name": "r²SCAN, with Bader's analysis of the density", "program": "our DFT code", "known_error": "In our tests on over 100 crystals, our DFT code's and VASP's mean charges of an element differed by 0.01 e in the median, and by about 0.3 e at most, in perchlorates, where our DFT code's match a calculation with all the electrons."}, "notes": ["Sites are numbered by element in the order of the structure's list, and are given only where an element's atoms differ by 0.05 e or more.", "A Bader charge is not an oxidation state: in a salt it's usually smaller, and in an alloy it also counts how the atoms share the space.", "Our own script averages the atoms' charges, and gives any maximum of the density on a bond between two like atoms of a non-metal or metalloid to those atoms.", "The remaining notes are on the crystal's structure and ground state.", "r²SCAN puts Cu's and Ag's filled d levels too high, so such a compound's gap is typically 0.6 to 1.1 eV too narrow, and can close."], "structure": {"cell": {"a": 6.09, "b": 10.412, "c": 7.04, "beta": 91.56}, "sites": [["Ag", "4g", 0, 0.1602, 0], ["Al", "4h", 0, 0.3396, 0.5], ["Ge", "2c", 0, 0, 0.5], ["S", "4i", 0.3322, 0, 0.6902], ["S", "8j", 0.1578, 0.1677, 0.3129]], "relaxed_in": "r²SCAN", "starting_structure": "a calculated one from the Alexandria database"}, "values": {"mean_charges_e": {"Ag": 0.44, "Al": 2.37, "Ge": 1.47, "S": -1.18}, "charges_of_unlike_sites_e": {"S1": -1.24, "S2": -1.15}, "mean_basin_volumes_Å3": {"Ag": 24.6, "Al": 4.6, "Ge": 10.4, "S": 25.7}}, "ground_state": {"method": "r²SCAN", "program": "our DFT code", "energy_above_hull_meV_per_atom": 98, "magnetic_order": "none"}, "run_times": {"this_property": ["Our DFT code, r²SCAN single point with Bader charges (11 atoms, 180 k-points): 27 s on 4 vCPUs (AMD EPYC)."]}}